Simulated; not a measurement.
{"formula": "Co2O(CO3)2", "space_group": "C2", "property": "electric field gradients and quadrupole couplings", "method": {"name": "r²SCAN+U (U = 2.3 eV on Co)", "program": "dft", "known_error": "In our tests on 74 crystals, none a known magnet or with a U, 83 quadrupole couplings lay typically 10% from the measured ones, but small ones can be far off, and in four salts with nearly degenerate d orbitals Fe's Mössbauer splittings were mostly 1.6 to 3 times too large."}, "notes": ["The gradients are for atoms at rest. Vzz is the tensor's principal value of largest size. A coupling is the size of eQVzz/h, for the isotope's tabulated quadrupole moment Q (Stone, IAEA, INDC(NDS)-0833, 2021). A site's number counts its element's sites in the structure's order.", "The gradients are those of the magnetic state, whose order, uneven filling of the orbitals or slight distortion can give a site a gradient or an asymmetry that the structure's symmetry forbids. Where it makes a site's atoms differ, the largest is given. An NQR line leaves out the hyperfine field of that order, which would split it.", "The remaining notes are on the crystal's structure and ground state.", "In our tests on oxides, the gap in r²SCAN with a U missed measured ones by 0.5 eV on average, and was about as often too wide as too narrow.", "r²SCAN+U can choose the wrong magnetic order, or give one to a crystal that really has none."], "caution": "Some of these results are doubtful; see the notes after them.", "structure": {"cell": {"a": 13.144, "b": 8.071, "c": 10.303, "beta": 88.66}, "sites": [["Co", "4c", -0.0045, 0, 0.1671], ["Co", "4c", 0.1573, 0.4956, 0.6069], ["Co", "4c", 0.1922, 0.5301, 0.2779], ["C", "4c", -0.0156, 0.3381, 0.7355], ["C", "4c", 0.1392, 0.813, 0.7328], ["C", "4c", 0.1813, 0.8492, 0.2381], ["O", "2a", 0, -0.0042, 0], ["O", "4c", 0.0369, 0.2089, 0.7565], ["O", "4c", 0.0234, 0.4533, 0.6621], ["O", "4c", 0.1049, 0.3569, 0.2162], ["O", "4c", 0.0419, 0.8053, 0.733], ["O", "4c", 0.1366, 0.9858, 0.2233], ["O", "4c", 0.1514, 0.7147, 0.1813], ["O", "4c", 0.1947, 0.5084, 0.4456], ["O", "4c", 0.1969, 0.7008, 0.6878], ["O", "4c", 0.1762, 0.9471, 0.784], ["O", "4c", 0.2412, 0.333, 0.6881]], "relaxed_in": "r²SCAN+U (U = 2.3 eV on Co)", "starting_structure": "a calculated one from the Materials Project"}, "values": {"sites": {"Co1": {"Vzz_1e21_V_per_m2": 14.3, "asymmetry": 0.5, "Vzz_axis": "at 20° to its shortest bond (to O)", "isotope": "59Co", "quadrupole_coupling_size_MHz": 145, "highest_NQR_line_MHz": 30.2}, "Co2": {"Vzz_1e21_V_per_m2": -11.1, "asymmetry": 0.96, "Vzz_axis": "at 65° to its shortest bond (to O)", "isotope": "59Co", "quadrupole_coupling_size_MHz": 113, "highest_NQR_line_MHz": 21.8}, "Co3": {"Vzz_1e21_V_per_m2": -11.1, "asymmetry": 0.97, "Vzz_axis": "at 70° to its shortest bond (to O)", "isotope": "59Co", "quadrupole_coupling_size_MHz": 112, "highest_NQR_line_MHz": 21.7}, "C1": {"Vzz_1e21_V_per_m2": 2.67, "asymmetry": 0.28}, "C2": {"Vzz_1e21_V_per_m2": 2.73, "asymmetry": 0.21}, "C3": {"Vzz_1e21_V_per_m2": 2.77, "asymmetry": 0.24}, "O1": {"Vzz_1e21_V_per_m2": 5.14, "asymmetry": 0.17, "isotope": "17O", "quadrupole_coupling_size_MHz": 3.18, "highest_NQR_line_MHz": 0.949}, "O2": {"Vzz_1e21_V_per_m2": 12.2, "asymmetry": 0.62, "isotope": "17O", "quadrupole_coupling_size_MHz": 7.56, "highest_NQR_line_MHz": 2.13}, "O3": {"Vzz_1e21_V_per_m2": 12.5, "asymmetry": 0.4, "isotope": "17O", "quadrupole_coupling_size_MHz": 7.72, "highest_NQR_line_MHz": 2.25}, "O4": {"Vzz_1e21_V_per_m2": 11.5, "asymmetry": 0.63, "isotope": "17O", "quadrupole_coupling_size_MHz": 7.09, "highest_NQR_line_MHz": 1.99}, "O5": {"Vzz_1e21_V_per_m2": 10.1, "asymmetry": 0.44, "isotope": "17O", "quadrupole_coupling_size_MHz": 6.28, "highest_NQR_line_MHz": 1.82}, "O6": {"Vzz_1e21_V_per_m2": 11.2, "asymmetry": 0.74, "isotope": "17O", "quadrupole_coupling_size_MHz": 6.94, "highest_NQR_line_MHz": 1.92}, "O7": {"Vzz_1e21_V_per_m2": 11.2, "asymmetry": 0.55, "isotope": "17O", "quadrupole_coupling_size_MHz": 6.96, "highest_NQR_line_MHz": 1.98}, "O8": {"Vzz_1e21_V_per_m2": 4.82, "asymmetry": 0.21, "isotope": "17O", "quadrupole_coupling_size_MHz": 2.99, "highest_NQR_line_MHz": 0.888}, "O9": {"Vzz_1e21_V_per_m2": 11.7, "asymmetry": 0.56, "isotope": "17O", "quadrupole_coupling_size_MHz": 7.22, "highest_NQR_line_MHz": 2.05}, "O10": {"Vzz_1e21_V_per_m2": 11.5, "asymmetry": 0.57, "isotope": "17O", "quadrupole_coupling_size_MHz": 7.11, "highest_NQR_line_MHz": 2.02}, "O11": {"Vzz_1e21_V_per_m2": 12.1, "asymmetry": 0.45, "isotope": "17O", "quadrupole_coupling_size_MHz": 7.5, "highest_NQR_line_MHz": 2.17}}}, "ground_state": {"method": "r²SCAN+U", "program": "dft", "energy_above_hull_meV_per_atom": 152, "magnetic_order": "antiferromagnetic"}, "notes_on_the_results": {"notes": ["By Löwdin's projections, Co1's d orbitals hold 6.94 electrons, and dxy + dx²−y² − (dxz + dyz)/2 − dz² is +0.61, with z along the axis of Vzz; Co2's d orbitals hold 6.93 electrons, and dxy + dx²−y² − (dxz + dyz)/2 − dz² is −0.44, with z along the axis of Vzz; Co3's d orbitals hold 6.92 electrons, and dxy + dx²−y² − (dxz + dyz)/2 − dz² is −0.46, with z along the axis of Vzz. These counts move charge from anions to cations, so they compare only between sites with like neighbours, and to about 0.03 electron. A positive imbalance makes Vzz more positive, but uneven p orbitals, which aren't counted, often outweigh it.", "Where the asymmetry is near 1, Vzz's sign and axis say little.", "The remaining notes are on the crystal's structure and ground state.", "The crystal's relaxation moved far from the starting structure.", "The electrons with a U may settle in several states, and this is the lowest that a search found in this cell."]}, "run_times": {"this_property": ["r²SCAN+U single point with electric field gradients (33 atoms, 75 k-points, spin-polarised): 3.6 min on 16 vCPUs (AMD EPYC).", "r²SCAN+U single point (33 atoms, 75 k-points, spin-polarised): 3.2 min on 16 vCPUs (AMD EPYC).", "Together these used 1.8 vCPU-hours."]}}